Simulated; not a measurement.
{"material": "amorphous Hf₀.₆La₀.₄O₁.₈ on GaN", "family": "amorphous insulators on GaN and silicon carbide", "design": {"channel": "GaN", "host": "Hf", "guest": "La", "share": 0.4, "nitrogen": 0}, "what": "one cell of amorphous Hf₀.₆La₀.₄O₁.₈", "formula": "Hf21La14O63", "method": "Quenched from the melt with the learned potential PET-MAD, which also gave the vibrations, and relaxed with its cell in r²SCAN (our DFT code). The gap with vibrations is from one snapshot, so its difference from the gap at rest is noisy. A gap is at Γ. It passes over one filled level for every 20 anions, and up to as many empty ones that are spread over fewer than ten atoms. The optical permittivity is from r²SCAN in VASP.", "check_against_measurements": {"summary": "Barriers for holes were compared with 18 photoemission values from three groups, mostly of simple oxides on GaN. A change of insulator within one group's values was 0.63 eV off, against 1.03 eV for predicting no change, but among the metal oxides alone it was hardly better than predicting no change. Barriers for electrons failed the same check (1.6 eV off, no better than no change), and oxynitrides, the interface's own dipole and the other properties are unchecked.", "properties": {"barrier for holes": {"bar": "missed, with an error in a change of 0.63 eV, where 0.5 was allowed and predicting no change gives 1.03", "least_change_taken_as_resolved": "0.65 eV"}}, "failed": {"barrier for electrons": "an error in a change of 1.63 eV, against a bar of 0.50 and 1.60 for predicting no change"}}, "known_limit": "Against 12 measured cases on GaN and SiC, ten of this method's conduction edges were within about 0.8 eV, as often high as low. MgO's was about 3 eV too low, and that of an oxide of Al and Ti 1.5 eV too high. So a change in the barrier for electrons between insulators was no better than predicting none.", "caveats": ["By our own rule, a cell is partly crystallised if its cations' strongest Bragg peak is over half a perfect crystal's. Glassy ones have 0.15 to 0.4 of it, and some lie between.", "The hybrid's gaps of these glasses can miss those of real films by about 2 eV either way. Silica's is 9.9 eV against a measured 8.9 (Afanas'ev and Stesmans, 2000), and MgO's barriers on GaN are 2.3 eV for holes and 0.1 for electrons, against a measured 1.2 and 2.8 (Supardan and colleagues, 2019)."], "quench_ps": 14.1, "partly_crystallised": false, "density_g_cm3": 7.778, "optical_permittivity_zz": 4.117, "gap_ev": {"r2scan": 4.358, "hse06": 5.463, "dielectric_dependent_pbe0": 6.146, "dielectric_dependent_pbe0_with_vibrations": 5.526}, "cations": {"Hf": {"anions_around": 6.0, "median_bond_angstrom": 2.089}, "La": {"anions_around": 7.357, "median_bond_angstrom": 2.526}}, "largest_force_left_ev_angstrom": 0.06, "structure_from_learned_potential": {"lattice_angstrom": [[11.232, 0.0, 0.0], [0.0, 11.232, 0.0], [0.0, 0.0, 11.232]], "sites_fractional": [["O", 0.7714, 0.3528, 0.5854], ["Hf", 0.2019, 0.0901, 0.3821], ["Hf", 0.6016, 0.2155, 0.0806], ["O", 0.8416, 0.0364, 0.8465], ["Hf", 0.6621, 0.6762, 0.3458], ["Hf", 0.8426, 0.603, 0.5772], ["O", 0.6243, 0.0568, 0.9954], ["O", 0.4525, 0.6055, 0.7182], ["La", 0.3503, 0.3474, 0.4291], ["O", 0.2317, 0.9862, 0.985], ["O", 0.0933, 0.0444, 0.7576], ["O", 0.4204, 0.947, 0.1869], ["O", 0.2501, 0.9163, 0.3948], ["O", 0.829, 0.7708, 0.6483], ["La", 0.5699, 0.4237, 0.7809], ["La", 0.9561, 0.9607, 0.6009], ["O", 0.4278, 0.181, 0.0134], ["O", 0.7393, 0.4968, 0.1883], ["O", 0.5039, 0.9456, 0.5777], ["Hf", 0.8214, 0.4053, 0.0601], ["O", 0.7363, 0.8566, 0.0233], ["Hf", 0.6546, 0.8478, 0.6017], ["O", 0.0971, 0.104, 0.5263], ["O", 0.7911, 0.5479, 0.7492], ["O", 0.9131, 0.1748, 0.6673], ["O", 0.5282, 0.5567, 0.3566], ["O", 0.5621, 0.7391, 0.2018], ["O", 0.9911, 0.658, 0.4848], ["O", 0.2793, 0.7443, 0.8321], ["Hf", 0.9441, 0.4755, 0.8112], ["O", 0.079, 0.5873, 0.8122], ["Hf", 0.8064, 0.9122, 0.2955], ["O", 0.6717, 0.0008, 0.2153], ["Hf", 0.1785, 0.3912, 0.1747], ["O", 0.4737, 0.8769, 0.9482], ["O", 0.6693, 0.8536, 0.4087], ["O", 0.1896, 0.4401, 0.9997], ["La", 0.7726, 0.7236, 0.8722], ["Hf", 0.313, 0.0871, 0.1211], ["O", 0.976, 0.3845, 0.1543], ["O", 0.6399, 0.669, 0.539], ["La", 0.1554, 0.6226, 0.6183], ["Hf", 0.0787, 0.9332, 0.0778], ["O", 0.1647, 0.8397, 0.638], ["La", 0.9623, 0.1813, 0.223], ["La", 0.9964, 0.3032, 0.5203], ["O", 0.5989, 0.8082, 0.7675], ["Hf", 0.8051, 0.0268, 0.0141], ["O", 0.9792, 0.4835, 0.6306], ["O", 0.911, 0.0014, 0.3983], ["La", 0.5027, 0.0496, 0.8136], ["La", 0.3173, 0.754, 0.269], ["O", 0.7882, 0.2043, 0.092], ["O", 0.8986, 0.3227, 0.8926], ["O", 0.3292, 0.0985, 0.5199], ["O", 0.1365, 0.2651, 0.8136], ["La", 0.9511, 0.5836, 0.2808], ["Hf", 0.9804, 0.165, 0.8426], ["O", 0.5702, 0.2451, 0.2471], ["La", 0.6789, 0.3663, 0.3947], ["O", 0.5978, 0.6164, 0.9297], ["O", 0.3774, 0.6627, 0.0395], ["La", 0.527, 0.0564, 0.3737], ["O", 0.364, 0.2184, 0.7771], ["Hf", 0.7306, 0.1864, 0.6333], ["O", 0.82, 0.7385, 0.2666], ["Hf", 0.2267, 0.1647, 0.6745], ["Hf", 0.5691, 0.8865, 0.0968], ["O", 0.9919, 0.0966, 0.0085], ["Hf", 0.4578, 0.7133, 0.87], ["Hf", 0.1894, 0.8977, 0.8196], ["Hf", 0.3261, 0.9063, 0.5597], ["O", 0.6246, 0.2149, 0.7675], ["O", 0.6434, 0.3684, 0.0025], ["O", 0.3452, 0.4167, 0.2244], ["O", 0.052, 0.8374, 0.9254], ["Hf", 0.2897, 0.3041, 0.9248], ["O", 0.2079, 0.3105, 0.5765], ["O", 0.6252, 0.1827, 0.4885], ["La", 0.5077, 0.5178, 0.1085], ["O", 0.3193, 0.9895, 0.7295], ["O", 0.3856, 0.753, 0.4885], ["O", 0.2138, 0.233, 0.0773], ["O", 0.7464, 0.0003, 0.6133], ["Hf", 0.465, 0.5904, 0.5399], ["O", 0.2971, 0.5347, 0.4936], ["O", 0.8828, 0.5502, 0.9707], ["O", 0.9116, 0.9541, 0.153], ["O", 0.3482, 0.15, 0.2916], ["O", 0.1372, 0.2729, 0.3271], ["O", 0.1486, 0.0443, 0.2107], ["O", 0.1446, 0.5637, 0.2158], ["La", 0.1691, 0.6425, 0.9942], ["O", 0.4192, 0.4233, 0.9212], ["O", 0.1514, 0.795, 0.1584], ["O", 0.869, 0.2858, 0.3637], ["O", 0.7873, 0.5527, 0.4148], ["O", 0.5101, 0.4178, 0.5614]]}, "structure_after_r2scan": {"lattice_angstrom": [[11.28, 0.16, -0.019], [0.16, 11.668, -0.035], [-0.019, -0.035, 10.872]], "sites_fractional": [["O", 0.7421, 0.3524, 0.6124], ["Hf", 0.2196, 0.111, 0.3915], ["Hf", 0.5996, 0.2226, 0.0721], ["O", 0.8503, 0.0459, 0.8437], ["Hf", 0.654, 0.6844, 0.3515], ["Hf", 0.8594, 0.5961, 0.5903], ["O", 0.6299, 0.0584, 0.9932], ["O", 0.4581, 0.5997, 0.7216], ["La", 0.3577, 0.3601, 0.3967], ["O", 0.2363, 0.9896, 0.993], ["O", 0.0977, 0.0478, 0.7687], ["O", 0.4313, 0.9688, 0.1801], ["O", 0.2846, 0.9342, 0.3841], ["O", 0.8302, 0.7613, 0.6481], ["La", 0.5967, 0.4248, 0.7635], ["La", 0.9506, 0.9649, 0.6147], ["O", 0.4327, 0.1798, 0.0075], ["O", 0.7408, 0.4841, 0.1936], ["O", 0.4951, 0.9132, 0.5827], ["Hf", 0.8182, 0.3931, 0.0547], ["O", 0.7482, 0.8647, 0.0238], ["Hf", 0.6583, 0.8378, 0.6134], ["O", 0.0969, 0.0887, 0.5228], ["O", 0.8077, 0.5413, 0.7607], ["O", 0.9087, 0.1719, 0.662], ["O", 0.506, 0.5838, 0.339], ["O", 0.5652, 0.7675, 0.2065], ["O", 0.9967, 0.6373, 0.4816], ["O", 0.2853, 0.7492, 0.8283], ["Hf", 0.9859, 0.4718, 0.8354], ["O", 0.0601, 0.6239, 0.8138], ["Hf", 0.8056, 0.9043, 0.2967], ["O", 0.6771, 0.0052, 0.2244], ["Hf", 0.1522, 0.384, 0.1545], ["O", 0.4785, 0.8746, 0.9452], ["O", 0.6737, 0.8542, 0.4163], ["O", 0.1448, 0.4372, 0.954], ["La", 0.7793, 0.7024, 0.8904], ["Hf", 0.3172, 0.0989, 0.1176], ["O", 0.9662, 0.3616, 0.1541], ["O", 0.607, 0.6828, 0.5344], ["La", 0.1585, 0.6402, 0.6168], ["Hf", 0.0894, 0.9382, 0.0938], ["O", 0.1526, 0.8506, 0.6413], ["La", 0.9548, 0.1739, 0.243], ["La", 0.0169, 0.3032, 0.538], ["O", 0.6104, 0.7869, 0.7795], ["Hf", 0.8122, 0.0291, 0.0158], ["O", 0.9964, 0.4745, 0.6456], ["O", 0.8953, 0.9917, 0.4127], ["La", 0.506, 0.0483, 0.8072], ["La", 0.3471, 0.7725, 0.2597], ["O", 0.783, 0.2011, 0.0989], ["O", 0.9018, 0.323, 0.8917], ["O", 0.3443, 0.0796, 0.5318], ["O", 0.1249, 0.2709, 0.7745], ["La", 0.9314, 0.5679, 0.2753], ["Hf", 0.9816, 0.1683, 0.8453], ["O", 0.557, 0.301, 0.2247], ["La", 0.6823, 0.3706, 0.397], ["O", 0.6006, 0.609, 0.9403], ["O", 0.3789, 0.6635, 0.0447], ["La", 0.5261, 0.04, 0.3924], ["O", 0.3573, 0.211, 0.774], ["Hf", 0.7272, 0.1825, 0.6317], ["O", 0.8143, 0.7326, 0.2682], ["Hf", 0.2303, 0.1451, 0.6723], ["Hf", 0.5783, 0.9026, 0.0913], ["O", 0.9928, 0.1013, 0.0167], ["Hf", 0.4648, 0.7099, 0.8736], ["Hf", 0.1921, 0.8987, 0.8283], ["Hf", 0.3181, 0.898, 0.561], ["O", 0.6146, 0.2116, 0.7644], ["O", 0.6456, 0.3631, 0.9856], ["O", 0.3189, 0.4263, 0.1989], ["O", 0.0594, 0.8458, 0.9383], ["Hf", 0.2847, 0.314, 0.9042], ["O", 0.2284, 0.2619, 0.5284], ["O", 0.6329, 0.1807, 0.4736], ["La", 0.5029, 0.5038, 0.1068], ["O", 0.318, 0.9868, 0.7356], ["O", 0.3416, 0.7364, 0.4968], ["O", 0.215, 0.2411, 0.0551], ["O", 0.7197, 0.9993, 0.6336], ["Hf", 0.4511, 0.5905, 0.5379], ["O", 0.2878, 0.518, 0.5116], ["O", 0.8928, 0.5377, 0.9893], ["O", 0.9197, 0.9571, 0.1617], ["O", 0.3628, 0.162, 0.2922], ["O", 0.1352, 0.2777, 0.3103], ["O", 0.1559, 0.058, 0.2188], ["O", 0.1099, 0.5515, 0.1829], ["La", 0.1717, 0.6493, 0.9996], ["O", 0.4095, 0.4222, 0.9175], ["O", 0.1661, 0.7996, 0.165], ["O", 0.8767, 0.2943, 0.3883], ["O", 0.7732, 0.5582, 0.4352], ["O", 0.5159, 0.4281, 0.5379]]}, "run_times": ["r²SCAN and HSE06 on the channel's crystal in our DFT code (4 atoms): 11 s on 16 vCPUs (Intel Xeon).", "melt, quench and vibrations of the glass with PET-MAD, 6 runs (98 atoms): 1,473 to 1,861 s each on 4 vCPUs (AMD EPYC).", "r²SCAN relaxation of the glass in our DFT code, 6 runs (98 atoms): 194 to 507 s each on 16 vCPUs (AMD EPYC, Intel Xeon).", "levels of the glass in our DFT code, once with HSE06 and twice with dielectric-dependent PBE0, 6 runs (98 atoms): 481 to 1,260 s each on 16 vCPUs (AMD EPYC, Intel Xeon).", "melt and quench of the insulator on the channel with PET-MAD, 10 runs (275 atoms): 713 to 2,012 s each on 16 vCPUs (AMD EPYC, Intel Xeon).", "r²SCAN relaxation of the stack in our DFT code, 10 runs (365 atoms): 446 to 1,000 s each on 16 vCPUs (AMD EPYC, Intel Xeon)."]}